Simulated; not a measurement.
{"formula": "AgBSe2", "space_group": "P-1", "property": "orbital make-up of the electronic states", "method": {"name": "r²SCAN+rVV10, with Löwdin's projections of the states", "program": "our DFT code", "known_error": "In our tests on 61 crystals, our DFT code and VASP agreed within 0.05 eV on a centre and 1 point on a share nine times in ten, but another choice of orbitals often changes a share by 10 to 60% of itself, and typically moves a centre by 0.1 eV, or by 0.3 for an early metal's d and 0.7 for a metal's p."}, "notes": ["Our DFT code projects the states on free atoms' orbitals, made orthogonal by Löwdin's method, and our own script averages over energy, so counts and shares are approximate.", "A shell's centre is the mean energy of the middle 80% of its filled states, over all its element's atoms, and its marks are the means around their 10% and 90% points. Its count includes its share of the bonds, so a formally empty shell has one too.", "Energies are from the valence-band top, and states are counted down to −12 eV, or −17 for B 2p and Se 4p. A shell may have gaps between its marks, so its centre is a mean and needn't be a level. Weight in a distant band can pull a mark far out, and the centre too.", "The shares of the highest filled and the lowest empty state are means over any states that are degenerate with them. Those within 0.3 eV can differ, since a flatter band nearby can outweigh that state.", "The rest of the states lies in shells that aren't named, such as most elements' outer s, or in no orbital, as between the atoms. Most metals' empty p shells aren't projected on, so their neighbours' counts and shares take in part of that weight.", "These states are calculated without spin–orbit coupling, which would split Se 4p.", "The remaining notes are on the crystal's structure and ground state.", "r²SCAN+rVV10 puts Cu's and Ag's filled d levels too high, so such a compound's gap is typically 0.6 to 1.1 eV too narrow, and can close."], "caution": "The crystal's structure or ground state is in some doubt; see the notes after the results.", "values": {"filled_shells": {"Ag 4d": {"electrons_per_atom": 9.8, "centre_eV": -3.93, "lower_mark_eV": -5.1, "upper_mark_eV": -2.4}, "B 2p": {"electrons_per_atom": 2.3, "centre_eV": null, "lower_mark_eV": null, "upper_mark_eV": -2.1}, "Se 4p": {"electrons_per_atom": 4.3, "centre_eV": -3.11, "lower_mark_eV": -6.4, "upper_mark_eV": -0.8}}, "shares_within_0.3_eV_of_the_valence_band_top_percent": {"Se 4p": 80, "Ag 4d": 14, "B 2p": 1, "the rest": 5}, "shares_within_0.3_eV_of_the_conduction_band_bottom_percent": {"B 2p": 46, "Se 4p": 24, "Ag 4d": 3, "the rest": 27}, "shares_of_the_highest_filled_state_percent": {"Se 4p": 81, "Ag 4d": 15, "B 2p": 1, "the rest": 3}, "shares_of_the_lowest_empty_state_percent": {"B 2p": 38, "Se 4p": 26, "Ag 4d": 1, "the rest": 35}}, "structure": {"cell": {"a": 4.411, "b": 7.189, "c": 7.056, "alpha": 59.59, "beta": 85.59, "gamma": 88.16}, "sites": [["Ag", "2i", 0.245, 0.1204, 0.5056], ["B", "2i", 0.1033, 0.5802, 0.6024], ["Se", "2i", 0.1013, 0.7085, 0.2771], ["Se", "2i", 0.2682, 0.6894, 0.7714]], "relaxed_in": "r²SCAN+rVV10", "starting_structure": "a calculated one from the Alexandria database"}, "ground_state": {"method": "r²SCAN+rVV10", "program": "our DFT code", "energy_above_hull_meV_per_atom": 117, "magnetic_order": "none"}, "notes_on_the_results": {"notes": ["Part of B 2p lies far down, among the s bands, which pull its lower mark down to −13.6 eV, and can pull its centre too, which comes out at −6.03 eV, so neither is given as a value.", "The remaining notes are on the crystal's structure and ground state.", "Another structure of this formula, one built by analogy with a form of CuBSe₂, in space group I-42d, lies 71 meV per atom below the crystal."]}, "run_times": {"this_property": ["Our DFT code, r²SCAN+rVV10 single point with density of states (8 atoms, 96 k-points, 1,053-point k-mesh for the density of states): 31 s on 16 vCPUs (AMD EPYC)."]}}